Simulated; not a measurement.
{"formula": "SrRuO3", "space_group": "R-3c", "property": "dilute substitutional solute", "of": {"solute": "Ta"}, "method": {"name": "r²SCAN supercell, relaxed in a fixed cell and corrected for its strain", "program": "dft", "known_error": "In pure non-magnetic metals, plain r²SCAN missed 22 measured heats of solution by 0.13 eV on average and up to 0.5, 32 changes of volume by 0.6 Å³ and up to 3.8, with transition metals' the worst, and 18 bindings with a vacancy by 0.07 eV and up to 0.2, and all three heats at saturation were 0.3 to 0.7 eV too high; no compound was checked; no magnet was checked in this functional."}, "notes": ["One atom of Ta took the place of one of Ru or Sr or O in a ferromagnetic supercell of 60 atoms that repeats every 9.5 Å, and the atoms were relaxed in the fixed cell. Each of three unlike sites was calculated.", "The remaining notes are on the crystal's structure and ground state.", "Without a U, r²SCAN can turn an insulating oxide or halide with moments into a metal.", "r²SCAN can give a metal moments that are too large, or that the real one lacks, and can choose the wrong order."], "caution": "Some of these results are doubtful; see the notes after them.", "values": {"replaces": "Ru", "heat_of_solution_from_its_element_eV": -8.39, "chemical_potential_of_the_replaced_atom_for_that_heat_from_its_element_eV": -1.2, "heat_of_solution_at_saturation_eV": -0.02, "change_of_volume_Å3_per_solute_atom": 4.2}, "structure": {"cell": {"a": 5.598, "c": 13.414}, "sites": [["Sr", "6a", 0, 0, 0.25], ["Ru", "6b", 0, 0, 0], ["O", "18e", 0.447, 0, 0.25]], "relaxed_in": "r²SCAN", "starting_structure": "a calculated one from the Open Quantum Materials Database"}, "ground_state": {"method": "r²SCAN", "program": "dft", "energy_above_hull_meV_per_atom": 0, "magnetic_order": "ferromagnetic"}, "notes_on_the_results": {"notes": ["Its heat of solution on Ru is −8.39 eV, counted from bcc Ta (space group Im-3m), so dissolving it gives off heat. That is for the growth of the host that favours the solute most, with a chemical potential, counted from the element at 0 K, of −1.20 eV for Ru, in equilibrium with solid Sr₅Ru₄O₁₅ (structure by analogy). The heat would be −3.56 eV on Sr and 3.46 eV on O, in the growth that favours each. So those differences needn't be site preferences. The Ta prefers the site of Ru to that of Sr by 4.83 eV where the host is grown poorest in Ru or Sr, and the site of Ru to that of Sr by 4.73 eV where it is poorest in O. At saturation the heat on Ru is −0.02 eV, with chemical potentials, counted from the elements at 0 K, of −7.16 eV for Ta and 0.00 eV for Ru, in equilibrium with elemental Ru and solid Sr₅Ta₄O₁₅ from the Materials Project. With little or no cost even then, it may dissolve far beyond the dilute limit, or form a compound that isn't listed.", "With the Ta on Ru, relaxing moves the nearest atoms: 6 O by 0.02 Å inwards. The Ta stays on the site, and as nearest neighbours has 6 O at 1.97 Å. By the cell's stress and the host's bulk modulus, each atom of Ta would swell the crystal by 4.2 Å³, or 35% of a mean atom's volume. The Ta has next to no moment. It changes the crystal's net moment by −3.00 μB.", "On Sr the Ta would change the volume by −3.6 Å³, and has 11 O at 1.96 to 3.42 Å and 4 Ru at 3.15 to 3.22 Å. On O it would change the volume by +23.5 Å³, ends 1.28 Å off the site, and has 4 O at 2.02 to 2.06 Å and 2 Ru at 2.31 Å.", "No site between the atoms was calculated. Each cell was relaxed again after the Ta had been pushed 0.3 Å off its place, so that no symmetry could hold it. That lowered the cell's energy by 0.31 eV for the lone Ta on Sr, and the results above are for that form. A lower form may still have been missed. Zero-point motion and the entropy of vibrations are left out.", "The remaining notes are on the crystal's structure and ground state.", "The Ru ions lie on a symmetry axis and, by a rough count from the net moment, may have their d level partly filled, and no run started from a Jahn–Teller distortion that alternates from ion to ion. So r²SCAN could have missed a gap that needs such a distortion, or an order of the orbitals or charges.", "The ground state leaves out spin–orbit coupling, which is strong on Ru, and can change or remove the moments, and with them the order and any gap."]}, "run_times": {"this_property": ["Choice of a supercell: 2 s on 16 vCPUs (AMD EPYC).", "r²SCAN single point, 15 runs (spin-polarised): from 17 s (10 atoms, 1,296 k-points) to 9.4 min (60 atoms, 6×6×6 k-mesh) on 16 vCPUs, summing to 32 min.", "r²SCAN relaxation in a fixed cell, 10 runs (60 atoms, 3×3×3 k-mesh, spin-polarised): from 66 s (4 steps) to 4.1 min (16 steps) on 16 vCPUs, summing to 19 min.", "Together these used 14 vCPU-hours.", "Its runs, timed or not, include those on the perfect crystal, but not any shared ones behind its elements' energies and its competing phases."]}}